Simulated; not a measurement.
{"formula": "La2Co2Si2C", "space_group": "C2/m", "property": "plasma frequency and Fermi velocity", "method": {"name": "r²SCAN", "program": "The DFT code and BoltzTraP2 26.3.1", "known_error": "In our tests on 28 metals, its plasma frequencies missed the measured ones by 13% in the median and were mostly too high, most of all in the magnets Fe and FeSn, at 1.7 and 2.6 times the measured."}, "notes": ["BoltzTraP2 interpolated the bands from 3364 irreducible k-points. The sums over the Fermi surface are at 300 K, without spin–orbit coupling, averaged over magnetic domains. The plasma frequency is Drude's, unscreened. All electrons are taken to have one mean free path λ, which isn't calculated. Correlations that make electrons heavier are left out.", "These are the figures of the magnetic order that is given, and can change much with that order.", "The remaining notes are on the crystal's structure and ground state.", "r²SCAN puts the magnetic metals Cr, Fe and Co too low in energy beside many of their compounds, so one that has been made can seem unstable, most of all where that element is among its competing phases.", "r²SCAN can give a metal moments that are too large, or that the real one lacks, and can choose the wrong order."], "values": {"plasma_frequency_eV": 2.59, "rms_fermi_velocity_1e5_m_per_s": 3.03, "resistivity_times_mean_free_path_1e-16_ohm_m2": 24.4, "lowest_plasma_frequency_eV": 1.8, "highest_plasma_frequency_eV": 3.02, "resistivity_times_mean_free_path_along_best_axis_1e-16_ohm_m2": 18.0, "resistivity_times_mean_free_path_along_worst_axis_1e-16_ohm_m2": 45.4}, "structure": {"cell": {"a": 10.983, "b": 3.981, "c": 7.098, "beta": 126.91}, "sites": [["La", "4i", 0.4406, 0, 0.6902], ["Co", "4i", 0.1847, 0, 0.0701], ["Si", "4i", 0.1921, 0, 0.7556], ["C", "2a", 0, 0, 0]], "relaxed_in": "r²SCAN", "starting_structure": "a calculated one from the Alexandria database"}, "ground_state": {"method": "r²SCAN", "program": "dft", "energy_above_hull_meV_per_atom": 9, "magnetic_order": "antiferromagnetic"}, "notes_on_the_results": {"notes": ["The plasma frequency is 3.02 eV at 13° from the normal to the bc plane, 2.78 along b and 1.80 at 13° from c, with a root mean square of 2.59. On their own k-mesh, these sums have 0.49 states per eV and atom at the Fermi level.", "The resistivity times λ is 18.0 × 10⁻¹⁶ Ω m² at 16° from the normal to the bc plane, 22.0 along b and 45.4 at 16° from c, with a harmonic mean of 24.4."]}, "run_times": {"this_property": ["r²SCAN single point with band energies, 14 runs (14 atoms, 480 k-points, spin-polarised): from 75 s (bands at 166 k-points) to 2.7 min (bands at 561 k-points) on 16 vCPUs (AMD EPYC), summing to 27 min.", "BoltzTraP2, band interpolation and Boltzmann transport, 3 runs (14 atoms, 14 bands): from 3 s (166 irreducible k-points) to 8 s (1,262 irreducible k-points) on 4 vCPUs (AMD EPYC), summing to 14 s.", "BoltzTraP2, band interpolation and Boltzmann transport (14 atoms, 14 bands, 3,364 irreducible k-points): 47 s on 32 vCPUs (AMD EPYC).", "Together these used 7.5 vCPU-hours."]}}